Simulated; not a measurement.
{"formula": "Ag3SiSe4", "space_group": "Pmn2_1", "property": "electric field gradients and quadrupole couplings", "method": {"name": "r²SCAN+rVV10", "program": "dft", "known_error": "In our tests on 74 crystals, 83 quadrupole couplings of various elements lay typically 10% from the measured ones, and within 25% four times in five, though small ones can be far off."}, "notes": ["The gradients are for atoms at rest. Vzz is the tensor's principal value of largest size. A site's number counts its element's sites in the structure's order."], "caution": "Some of these results are doubtful; see the notes after them.", "values": {"sites": {"Ag1": {"Vzz_1e21_V_per_m2": 9.86, "asymmetry": 0.24, "Vzz_axis": "towards a neighbouring Se"}, "Ag2": {"Vzz_1e21_V_per_m2": -6.94, "asymmetry": 0.67, "Vzz_axis": "at 18° to its shortest bond (to Se)"}, "Si": {"Vzz_1e21_V_per_m2": 0.32, "asymmetry": 0.85}, "Se1": {"Vzz_1e21_V_per_m2": 16.7, "asymmetry": 0.13}, "Se2": {"Vzz_1e21_V_per_m2": -17.5, "asymmetry": 0.79}, "Se3": {"Vzz_1e21_V_per_m2": 18.4, "asymmetry": 0.58}}}, "structure": {"cell": {"a": 7.83, "b": 7.346, "c": 6.595}, "sites": [["Ag", "2a", 0, 0.1689, 0], ["Ag", "4b", 0.2052, 0.2658, 0.3695], ["Si", "2a", 0, 0.7979, 0.4066], ["Se", "2a", 0, 0.0702, 0.5773], ["Se", "2a", 0, 0.8188, 0.0601], ["Se", "4b", 0.2273, 0.6273, 0.5042]], "relaxed_in": "r²SCAN+rVV10", "starting_structure": "a calculated one from the Alexandria database"}, "ground_state": {"method": "r²SCAN+rVV10", "program": "dft", "energy_above_hull_meV_per_atom": 43, "magnetic_order": "none"}, "notes_on_the_results": {"notes": ["By Löwdin's projections, Ag1's d orbitals hold 9.85 electrons, and dxy + dx²−y² − (dxz + dyz)/2 − dz² is 0.00, with z along the axis of Vzz; Ag2's d orbitals hold 9.83 electrons, and dxy + dx²−y² − (dxz + dyz)/2 − dz² is +0.08, with z along the axis of Vzz. These counts move charge from anions to cations, so they compare only between sites with like neighbours, and to about 0.03 electron. A positive imbalance makes Vzz more positive, but uneven p orbitals, which aren't counted, often outweigh it.", "At Si, Se1, Se2 and Se3, a coarser mesh of k-points may change the gradient by up to a quarter, or by 0.04 × 10²¹ V/m² where it is small.", "Where the asymmetry is near 1, Vzz's sign and axis say little.", "The remaining notes are on the crystal's structure and ground state.", "The crystal's relaxation moved far from the starting structure."]}, "run_times": {"this_property": ["r²SCAN+rVV10 single point with electric field gradients, 2 runs (16 atoms): 30 s (240 k-points) and 35 s (504 k-points) on 16 vCPUs (AMD EPYC).", "r²SCAN+rVV10 single point (16 atoms, 240 k-points): 98 s on 16 vCPUs (Intel Xeon).", "Together these used 43 vCPU-minutes."]}}